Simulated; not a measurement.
{"series": "Reductive elimination of H–hmds from MH3(hmds), in the gas", "what_changes": "the central atom, M", "about": "These values are gathered from the members' own records, and the series may have further members that aren't given here. A pair of members is compared in the methods that have both. The methods disagree on it if two put it in opposite orders, each by more than any stated margin, and it's otherwise too close to tell if one is within that margin. Signs are counted likewise. A percentage is null where the mean size is within the margin. Agreement between methods doesn't show that they're right.", "quantities": [{"quantity": "the reaction's enthalpy at 298 K, in kJ/mol", "methods_and_checks": ["Single points, in Gaussian bases, on PBE0-D3(BJ) structures, with shared vibrational and spin–orbit terms. CCSD(T) is in a triple-zeta basis, with MP2's correction to quadruple zeta. A member may never have been made. The check that follows covers only the members that are marked as within it. On 16 measured enthalpies of reductive elimination (of H2, CH4, SiH4 or a halogen, mostly from groups 13 and 14), ωB97M-V is off by a mean of 11 kJ/mol (3.7%), and passes the marks that were set beforehand."], "members": [{"member": "SiH3(hmds)", "ωB97M-V": 276.2, "PBE0-D3(BJ)": 288.7, "r²SCAN-D4": 295.3, "ωB97M(2)": 280.3, "CCSD(T)": 278.6}, {"member": "GeH3(hmds)", "ωB97M-V": 147.7, "PBE0-D3(BJ)": 160.0, "r²SCAN-D4": 165.5, "ωB97M(2)": 160.6, "CCSD(T)": 157.5}, {"member": "SnH3(hmds)", "ωB97M-V": 82.0, "PBE0-D3(BJ)": 84.1, "r²SCAN-D4": 86.7, "ωB97M(2)": 87.5, "CCSD(T)": 82.6}], "agreement": {"margin": 4.0, "all methods": {"on_each_member's_sign": {"agree": 3, "disagree": 0}, "on_each_pair's_order": {"agree": 3, "disagree": 0}}, "PBE0-D3(BJ) against ωB97M-V": {"on_each_member's_sign": {"agree": 3, "disagree": 0}, "on_each_pair's_order": {"agree": 3, "disagree": 0}, "mean_difference": 8.97, "mean_absolute_difference_as_percent_of_the_mean_size": 5.3, "mean_absolute_difference_in_changes_between_members_as_percent_of_their_mean_size": 5.4}, "r²SCAN-D4 against ωB97M-V": {"on_each_member's_sign": {"agree": 3, "disagree": 0}, "on_each_pair's_order": {"agree": 3, "disagree": 0}, "mean_difference": 13.9, "mean_absolute_difference_as_percent_of_the_mean_size": 8.2, "mean_absolute_difference_in_changes_between_members_as_percent_of_their_mean_size": 7.4}, "ωB97M(2) against ωB97M-V": {"on_each_member's_sign": {"agree": 3, "disagree": 0}, "on_each_pair's_order": {"agree": 3, "disagree": 0}, "mean_difference": 7.5, "mean_absolute_difference_as_percent_of_the_mean_size": 4.4, "mean_absolute_difference_in_changes_between_members_as_percent_of_their_mean_size": 4.5}, "CCSD(T) against ωB97M-V": {"on_each_member's_sign": {"agree": 3, "disagree": 0}, "on_each_pair's_order": {"agree": 3, "disagree": 0}, "mean_difference": 4.27, "mean_absolute_difference_as_percent_of_the_mean_size": 2.5, "mean_absolute_difference_in_changes_between_members_as_percent_of_their_mean_size": 4.7}}}, {"quantity": "the saddle point's enthalpy over the separate reactants at 298 K, in kJ/mol", "methods_and_checks": ["Single points, in Gaussian bases, on PBE0-D3(BJ) structures, with shared vibrational and spin–orbit terms. CCSD(T) is in a triple-zeta basis, with MP2's correction to quadruple zeta. A member may never have been made. The check that follows covers only the members that are marked as within it. A check on 9 measured activation energies (of β-hydride elimination from alkyls of B, Al and Ga, and of the decay of SiH4, Si2H6 and GeH4) missed its marks, as only 5 gave a saddle in PBE0. With ωB97M-V added for such saddles, 9 of the same cases give one, and ωB97M-V is off by a mean of 10 kJ/mol (6.3%), and most on Si2H6, whose saddle lies under its products. Its changes between like molecules are 83% off, and too few are clear for a verdict."], "members": [{"member": "SiH3(hmds)", "ωB97M-V": 295.6, "PBE0-D3(BJ)": 280.2, "r²SCAN-D4": 275.9, "ωB97M(2)": 297.3, "CCSD(T)": 294.4}, {"member": "GeH3(hmds)", "ωB97M-V": 228.9, "PBE0-D3(BJ)": 216.2, "r²SCAN-D4": 207.0, "ωB97M(2)": 229.8, "CCSD(T)": 223.8}, {"member": "SnH3(hmds)", "ωB97M-V": 203.4, "PBE0-D3(BJ)": 186.2, "r²SCAN-D4": 175.3, "ωB97M(2)": 200.0, "CCSD(T)": 191.7}], "agreement": {"margin": 4.0, "all methods": {"on_each_member's_sign": {"agree": 3, "disagree": 0}, "on_each_pair's_order": {"agree": 3, "disagree": 0}}, "PBE0-D3(BJ) against ωB97M-V": {"on_each_member's_sign": {"agree": 3, "disagree": 0}, "on_each_pair's_order": {"agree": 3, "disagree": 0}, "mean_difference": -15.1, "mean_absolute_difference_as_percent_of_the_mean_size": 6.2, "mean_absolute_difference_in_changes_between_members_as_percent_of_their_mean_size": 4.9}, "r²SCAN-D4 against ωB97M-V": {"on_each_member's_sign": {"agree": 3, "disagree": 0}, "on_each_pair's_order": {"agree": 3, "disagree": 0}, "mean_difference": -23.2, "mean_absolute_difference_as_percent_of_the_mean_size": 9.6, "mean_absolute_difference_in_changes_between_members_as_percent_of_their_mean_size": 9.1}, "ωB97M(2) against ωB97M-V": {"on_each_member's_sign": {"agree": 3, "disagree": 0}, "on_each_pair's_order": {"agree": 3, "disagree": 0}, "mean_difference": -0.267, "mean_absolute_difference_as_percent_of_the_mean_size": 0.8, "mean_absolute_difference_in_changes_between_members_as_percent_of_their_mean_size": 5.5}, "CCSD(T) against ωB97M-V": {"on_each_member's_sign": {"agree": 3, "disagree": 0}, "on_each_pair's_order": {"agree": 3, "disagree": 0}, "mean_difference": -6.0, "mean_absolute_difference_as_percent_of_the_mean_size": 2.5, "mean_absolute_difference_in_changes_between_members_as_percent_of_their_mean_size": 11.4}}}]}